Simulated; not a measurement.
{"formula": "C14H10ClN3O3S", "space_group": "P-1", "property": "relaxed structure and formation energy", "method": {"name": "r²SCAN+rVV10", "program": "dft", "known_error": "On molecular and organic crystals with hydrogen in our tests, none with a Hubbard U, it put 14 formation energies 0.1 eV per atom below their measured enthalpies, and made volumes 5% too small, on average. Its competing phases and elements may have used any of our builds. Put on one zero, their energies agreed within 0.13 meV per atom in nine of ten, but about one magnetic run in fifty ended in another state."}, "notes": ["The hull is built from a list of measured and predicted phases of these elements, in the same method. Most of those were relaxed by a learned potential and then loosely by DFT, which in a few left the potential's cell as it was.", "The formation energy leaves out zero-point energy, which matters with so much hydrogen, and in our tests those of compounds rich in N–H bonds lay 0.06 to 0.19 eV per atom below their measured enthalpies.", "The cohesive energy is relative to free atoms, and not to free molecules.", "An organic compound can lie far above the hull and still keep, since its bonds change only over high barriers.", "The groups are judged by their atoms' distances, and leave out bonds to metals.", "A label such as C1 counts that element's sites, in the structure's order.", "The formation energy is relative to graphite, H₂ molecules, O₂ molecules, N₂ molecules, orthorhombic S₈ and Cl₂ molecules.", "Our list of phases has no other structure of this formula, so none was compared.", "In a crystal of molecules, the gap in r²SCAN+rVV10 was typically 35 to 45% narrower than by G₀W₀ in our tests."], "structure": {"cell": {"a": 5.755, "b": 9.844, "c": 12.729, "alpha": 89.41, "beta": 97.38, "gamma": 103.77}, "sites": [["C", "2i", 0.0218, 0.1232, 0.1367], ["C", "2i", 0.0486, 0.2126, 0.7675], ["C", "2i", 0.0596, 0.3026, 0.8525], ["C", "2i", 0.0714, 0.2576, 0.2995], ["C", "2i", 0.101, 0.6127, 0.1449], ["C", "2i", 0.1268, 0.6902, 0.7404], ["C", "2i", 0.1436, 0.1631, 0.2369], ["C", "2i", 0.1305, 0.793, 0.3168], ["C", "2i", 0.1754, 0.8238, 0.9016], ["C", "2i", 0.2059, 0.2956, 0.407], ["C", "2i", 0.2505, 0.7301, 0.8404], ["C", "2i", 0.2803, 0.6193, 0.2298], ["C", "2i", 0.2959, 0.7102, 0.3149], ["C", "2i", 0.3696, 0.1676, 0.5585], ["H", "2i", 0.0808, 0.0502, 0.0893], ["H", "2i", 0.0889, 0.5442, 0.0778], ["H", "2i", 0.1077, 0.0882, 0.4381], ["H", "2i", 0.143, 0.86, 0.3853], ["H", "2i", 0.1793, 0.1498, 0.7674], ["H", "2i", 0.2964, 0.1211, 0.2677], ["H", "2i", 0.2749, 0.8549, 0.9791], ["H", "2i", 0.4053, 0.6897, 0.8702], ["H", "2i", 0.4088, 0.5547, 0.23], ["H", "2i", 0.4899, 0.6223, 0.4369], ["O", "2i", 0.275, 0.3969, 0.0113], ["O", "2i", 0.2914, 0.4149, 0.4412], ["O", "2i", 0.3657, 0.2182, 0.9439], ["N", "2i", 0.2291, 0.1785, 0.464], ["N", "2i", 0.2464, 0.3067, 0.9418], ["N", "2i", 0.4763, 0.7146, 0.402], ["S", "2i", 0.3314, 0.0107, 0.6149], ["Cl", "2i", 0.2338, 0.5828, 0.6611]], "relaxed_in": "r²SCAN+rVV10", "before_relaxation": {"source": "a measured one from the Crystallography Open Database", "space_group": "P-1", "cell": {"a": 5.983, "b": 9.783, "c": 13.274, "alpha": 90.05, "beta": 100.43, "gamma": 102.27}, "sites": [["C", "2i", 0.0092, 0.1325, 0.1404], ["C", "2i", 0.0411, 0.2155, 0.7642], ["C", "2i", 0.0472, 0.3018, 0.8466], ["C", "2i", 0.0641, 0.2566, 0.302], ["C", "2i", 0.1136, 0.6182, 0.151], ["C", "2i", 0.1303, 0.69, 0.7348], ["C", "2i", 0.1328, 0.1668, 0.2394], ["C", "2i", 0.1352, 0.7909, 0.3193], ["C", "2i", 0.1821, 0.8136, 0.8944], ["C", "2i", 0.2055, 0.2943, 0.4072], ["C", "2i", 0.254, 0.7261, 0.8332], ["C", "2i", 0.2908, 0.626, 0.235], ["C", "2i", 0.3008, 0.7127, 0.3182], ["C", "2i", 0.3639, 0.1679, 0.5574], ["H", "2i", 0.0566, 0.073, 0.0979], ["H", "2i", 0.104, 0.56, 0.0943], ["H", "2i", 0.1229, 0.1036, 0.4406], ["H", "2i", 0.1423, 0.8479, 0.3764], ["H", "2i", 0.1533, 0.1625, 0.7648], ["H", "2i", 0.2618, 0.1293, 0.2635], ["H", "2i", 0.2644, 0.8368, 0.9608], ["H", "2i", 0.3856, 0.6909, 0.8574], ["H", "2i", 0.4028, 0.573, 0.2353], ["H", "2i", 0.4888, 0.6401, 0.4365], ["O", "2i", 0.2608, 0.3974, 0.0033], ["O", "2i", 0.3048, 0.4119, 0.4369], ["O", "2i", 0.3554, 0.2226, 0.9389], ["N", "2i", 0.2188, 0.1798, 0.4651], ["N", "2i", 0.2352, 0.308, 0.9359], ["N", "2i", 0.4807, 0.7168, 0.4058], ["S", "2i", 0.3301, 0.0141, 0.6127], ["Cl", "2i", 0.2258, 0.5838, 0.656]]}}, "values": {"formation_energy_eV_per_atom": -0.103, "energy_above_hull_meV_per_atom": 353, "cohesive_energy_eV_per_atom": 5.06, "band_gap_eV": 2.08, "gap_is_direct": true, "least_direct_gap_eV": 2.08, "density_g_per_cm3": 1.61, "volume_Å3_per_atom": 10.85, "magnetic_order": "none", "covalent_groups_of_non_metals_per_formula_unit": {"C14H10ClN3O3S": 1}, "dimensions_of_bonding": 0, "is_polar": false, "nearest_neighbours_Å": {"H–N": 1.02, "C–H": 1.08, "C–O": 1.22, "O–N": 1.23, "C–N": 1.34, "C–C": 1.38, "C–S": 1.68, "C–Cl": 1.73}, "neighbours": {"C1, C2, C5, C7, C8, C9, C11 and C12": "1 H at 1.08 to 1.09 Å and 2 C at 1.38 to 1.40 Å (C–C–C 118 to 121°)", "C3 and C13": "2 C at 1.39 to 1.40 Å and 1 N at 1.41 to 1.45 Å", "C4": "3 C (2 at 1.40 and 1 at 1.49 Å)", "C6": "2 C at 1.39 and 1.40 Å (121° apart) and 1 Cl at 1.73 Å", "C10": "1 O at 1.22 Å, 1 N at 1.38 Å and 1 C at 1.49 Å", "C14": "2 N at 1.34 and 1.38 Å (116° apart) and 1 S at 1.68 Å", "H1, H2, H4, H5, H6, H7, H8 and H9": "1 C at 1.08 to 1.09 Å", "H3": "1 N at 1.02 Å, facing 1 S at 2.49 Å (N–H···S 142°)", "H10": "1 N at 1.02 Å, facing 1 O at 1.96 Å (N–H···O 130°)", "O1 and O3": "1 N at 1.23 Å", "O2": "1 C at 1.22 Å", "N1 and N3": "1 H at 1.02 Å and 2 C at 1.34 to 1.41 Å (C–N–C 124 to 130°)", "N2": "2 O at 1.23 Å (124° apart) and 1 C at 1.45 Å", "S": "1 C at 1.68 Å", "Cl": "1 C at 1.73 Å"}, "lowest_mixture_of_other_formulas": [{"formula": "C", "share_of_atoms": 0.438}, {"formula": "(NH4)2SO4", "space_group": "Pna2_1", "share_of_atoms": 0.352, "formation_energy_eV_per_atom": -0.92, "structure_is_from": "the Materials Project"}, {"formula": "NH4Cl", "space_group": "P-43m", "share_of_atoms": 0.188, "formation_energy_eV_per_atom": -0.706, "structure_is_from": "the Materials Project"}, {"formula": "N2", "space_group": "P4_2/mnm", "share_of_atoms": 0.016, "formation_energy_eV_per_atom": -0.047, "structure_is_from": "the Materials Project"}, {"formula": "S", "share_of_atoms": 0.008}], "energy_above_that_mixture_meV_per_atom": 353}, "measured": ["Measured at 298 K: a = 5.983 Å, b = 9.783 Å, c = 13.274 Å, α = 90.05°, β = 100.43° and γ = 102.27° (Yusof et al., Acta Crystallographica E, 2007; COD 2211927). The relaxed volume is 6.9% smaller. In the measured cell, the relaxed fractional coordinates put every atom but H within 0.16 Å of its measured place, and every H within 0.33 Å. A measured place of H is often rough, above all where it was found with X-rays, which hardly see H and put it too near the atom that it is bonded to."], "notes_on_the_results": {"notes": ["DFT reaches this structure both by itself and after a learned potential has taken the relaxation's first steps. No distortion of lower symmetry was looked for, except any that an order of spins or orbitals brings, so the crystal may be unstable against one.", "Its volume ends 7% smaller than in the measured structure from which it began. The calculation leaves out thermal and zero-point expansion.", "The strongest bonds, judged by their lengths, form separate C₁₄H₁₀O₃N₃SCl groups, and the shortest contact between those is H–O at 2.09 Å. Between atoms other than H it is O–O at 2.83 Å.", "No moments survive from a start with parallel spins.", "The band gap is direct, at the zone-boundary point k = (0.5, 0, 0). The valence bands are as high at the zone-boundary point k = (0.5, 0, −0.5), to within 0.01 eV. Here k is in the reciprocal axes of the conventional cell."]}, "run_times": {"relaxation_and_ground_state": ["The learned potential PET-MAD, first guess at the structure, which DFT may not use (64 atoms): 60 s on 4 vCPUs (AMD EPYC).", "r²SCAN+rVV10 single point, 2 runs (64 atoms, 16 k-points, spin-polarised): 18 s each on 16 vCPUs (AMD EPYC).", "r²SCAN+rVV10 relaxation, 5 runs (64 atoms): from 12 s (16 k-points, 2 steps) to 45 s (72 k-points, 2 steps) on 16 vCPUs, summing to 1.9 min.", "r²SCAN+rVV10 single point with band energies, 3 runs (64 atoms, 16 k-points): from 16 s (bands at 30 k-points) to 40 s (bands at 59 k-points) on 16 vCPUs, summing to 76 s.", "Together these used 65 vCPU-minutes."]}}